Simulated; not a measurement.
{"formula": "Sb2AsSe2", "space_group": "C2/m", "property": "vacancy", "of": {"defect": "Sb vacancy", "site": ["Sb", "4i", 0.288, 0, 0.837], "ends_as": "Se on Sb's site beside a vacancy of Se", "charge": 0}, "method": {"name": "r²SCAN+rVV10 supercell, relaxed in a fixed cell", "program": "dft", "known_error": "In 25 pure metals the vacancy's energy was 0.3 eV from the measured one on average and up to 1.1 eV off, and five vacancies other than O's in compounds with a gap were 0.2 to 1.1 eV too low; no alloy or metallic compound was checked, and of magnetic compounds only two oxides, whose O vacancies were 0.3 and 0.9 eV too high."}, "notes": ["It is in a supercell of 60 atoms that repeats every 11.1 Å.", "In the compound the chemical potential of Sb is at most its element's, and wherever it is lower, the vacancy costs less by as much.", "This functional tends to spread electrons that may really be localised, with a distortion and a deep level, and no starting structure was made to localise a single one.", "Only the neutral defect was calculated, though in a crystal with a gap a charged one may cost less.", "An element's sites are numbered in the order in which the structure lists them.", "The values leave out spin–orbit coupling."], "caution": "Some of these results are doubtful; see the notes after them.", "values": {"formation_energy_with_its_atom_put_in_its_element_eV": 1.27, "the_same_with_no_atom_moved_eV": 2.52, "element_as": "rhombohedral Sb (space group R-3m)", "change_of_net_moment_muB": null}, "structure": {"cell": {"a": 11.144, "b": 4.035, "c": 12.978, "beta": 114.29}, "sites": [["Sb", "4i", 0.0875, 0, 0.3982], ["Sb", "4i", 0.288, 0, 0.837], ["As", "4i", 0.1145, 0, 0.0117], ["Se", "4i", 0.328, 0, 0.4207], ["Se", "4i", 0.4805, 0, 0.77]], "relaxed_in": "r²SCAN+rVV10", "starting_structure": "a calculated one, made by putting other elements into a structure from the Materials Project or the Crystallography Open Database and relaxing it with the learned potential PET-OMat"}, "ground_state": {"method": "r²SCAN+rVV10", "program": "dft", "energy_above_hull_meV_per_atom": 0, "magnetic_order": "none"}, "notes_on_the_results": {"notes": ["Of the sites that DFT relaxed, the cheapest is Sb2. In the unrelaxed cell, electrons or holes crowd the bands, for which our own rough estimate has taken 0.31 eV off. Without such corrections, relaxing gains 1.51 eV.", "Relaxing moves the nearest atoms: 1 Se by 2.14 Å inwards; 2 As by 0.18 Å inwards. One Se atom moves into the empty site and leaves its own, so the defect is an antisite beside a vacancy of Se. The distances that shorten by 0.4 Å or more, to under 3.6 Å, are 2 As–Se from 3.96 to 2.47 Å.", "It has no moment in this cell, where both spins share an odd number of electrons equally, though a lone vacancy would have at least one unpaired. The crystal's gap in r²SCAN+rVV10 is 0.11 eV, and the vacancy leaves 1.0 electrons in the conduction band or near it. Electrons or holes crowd the band of so small a cell, and an estimate of that, 0.12 eV, has been taken off the energy. Even so, the vacancy's energy can lie 0.5 eV from a lone one's.", "A learned potential (PET-OMat) gave DFT its first guesses. It also pushed the atoms around this vacancy to look for other minima, and the lowest that it reached in that way led DFT to the same energy as another starting structure. 11 further starting structures for DFT had a new bond between two of the vacancy's anions, or one anion moved into the empty site. Those gave no clearly lower form. Also relaxed: Sb1 from its first guess, 0.11 eV higher (its largest move is Sb's 0.26 Å); Sb2 from a starting structure with an anion in the empty site, 0.48 eV higher (its largest move is As's 1.98 Å, its shortest new contact is As–Se at 2.41 Å and its highest filled level lies about 0.2 eV above the valence band); Sb1 from a pushed guess, 0.52 eV higher (its largest move is Se's 1.16 Å and its shortest new contact is Se–Se at 2.38 Å); Sb1 from a starting structure with bonded anions, 0.61 eV higher; Sb1 from a starting structure with an anion in the empty site, 0.61 eV higher; Sb2 from the undistorted crystal, 0.83 eV higher; Sb1 from a starting structure with bonded anions, 1.15 eV higher; Sb1 from a starting structure with an anion in the empty site, 1.20 eV higher; Sb1 from a starting structure with an anion in the empty site, 1.33 eV higher.", "The remaining notes are on the crystal's structure and ground state.", "In r²SCAN+rVV10, a gap as narrow as this crystal's is often half the real one, or less."]}, "run_times": {"this_property": ["The learned potential PET-OMat, relaxations of a supercell with a vacancy (59 atoms, 2 defect positions): 33 s on 16 vCPUs (AMD EPYC).", "r²SCAN+rVV10 relaxation in a fixed cell, 6 runs (59 atoms, 6 k-points): from 55 s (8 steps) to 4.4 min (17 steps) on 16 vCPUs (Intel Xeon), summing to 13 min.", "r²SCAN+rVV10 single point, 12 runs (59 atoms, 6 k-points, spin-polarised): 55 s to 1.8 min each on 16 vCPUs (Intel Xeon), summing to 15 min.", "r²SCAN+rVV10 relaxation in a fixed cell, 4 runs (59 atoms, 6 k-points): from 3.2 min (7 steps) to 13 min (12 steps) on 4 vCPUs (Intel Xeon), summing to 26 min.", "r²SCAN+rVV10 relaxation in a fixed cell (59 atoms, 6 k-points, 8 steps): 5 s on one H100 GPU.", "r²SCAN+rVV10 relaxation in a fixed cell, 8 runs (6 k-points): from 45 s (60 atoms, 6 steps) to 3.2 min (59 atoms, spin-polarised, 9 steps) on 16 vCPUs (AMD EPYC), summing to 14 min.", "r²SCAN+rVV10 single point, 8 runs: from 7 s (10 atoms, 36 k-points) to 6.9 min (59 atoms, 6 k-points, spin-polarised) on 4 vCPUs (Intel Xeon), summing to 22 min.", "r²SCAN+rVV10 single point, 16 runs (59 atoms): from 38 s (6 k-points, spin-polarised) to 1.8 min (30 k-points) on 16 vCPUs, summing to 17 min.", "r²SCAN+rVV10 single point, 2 runs (59 atoms, 6 k-points, spin-polarised): 5 to 6 s each on one H100 GPU.", "Together these used 19 vCPU-hours and 16 s of an H100.", "Its runs, timed or not, include those on the perfect crystal, but not any shared ones behind its element's energy."]}}